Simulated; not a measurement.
{"formula": "AlN", "space_group": "P6_3mc", "property": "relaxed structure and ground state", "method": {"name": "PBE+D3", "program": "dft", "in_general": "The crystal is relaxed with density functional theory in a plane-wave PAW code, using PBE+D3, with spin. That is PBE, a GGA functional, with the D3(BJ) correction for dispersion forces. DFT starts from a learned potential's guess (PET-MAD or PET-OMat) where that lies near the starting structure, and from the starting structure too where the guess goes far. A few collinear magnetic orders are tried wherever a moment survives, and the relaxation keeps the starting symmetry unless such an order lowers it. All this is at 0 K, for perfectly ordered crystals, without zero-point energy, spin–orbit coupling or a Hubbard U."}, "values": {"volume_Å3_per_atom": 10.42, "density_g_per_cm3": 3.27, "formation_energy_eV_per_atom": -1.461, "band_gap_eV": 4.21, "least_direct_gap_eV": 4.21, "magnetic_order": "none"}, "structure": {"cell": {"a": 3.109, "c": 4.979}, "sites": [["Al", "2b", "1/3", "2/3", 0], ["N", "2b", "1/3", "2/3", 0.3818]], "relaxed_in": "PBE+D3", "starting_structure": "a measured one from the Crystallography Open Database", "before_relaxation": {"space_group": "P6_3mc", "cell": {"a": 3.111, "c": 4.978}, "sites": [["Al", "2b", "1/3", "2/3", 0], ["N", "2b", "1/3", "2/3", 0.385]]}}, "measured": ["Measured at an unlisted temperature: a = 3.111 Å and c = 4.978 Å (Wyckoff, Crystal Structures, volume 1, 1963; COD 9008860). The relaxed volume is 0.1% smaller. In the measured cell, the relaxed fractional coordinates put every atom within 0.01 Å of its measured place."], "notes_on_the_results": {"notes": ["Relaxed AlN: space group P6_3mc, 4 atoms in the primitive cell, 10.42 Å³ per atom, 3.27 g/cm³", "Neighbours: Al has 4 N (3 at 1.89 and 1 at 1.90 Å) [AlN₄ tetrahedron]. N has 4 Al (3 at 1.89 and 1 at 1.90 Å). The shortest Al–Al distance is 3.07 Å.", "Formation energy: −1.461 eV per atom, from fcc Al (space group Fm-3m) and N₂ molecules.", "Magnetism: no moments survive from a start with parallel spins.", "Band gap (PBE+D3): 4.21 eV, direct, at Γ."]}, "run_times": {"this_calculation": ["PBE+D3 single point, 2 runs (4 atoms): 4 s (320 k-points, spin-polarised) and 4 s (1,152 k-points) on 4 vCPUs (Intel Xeon).", "PBE+D3 relaxation (4 atoms, 320 k-points, 4 steps): 6 s on 4 vCPUs (Intel Xeon).", "PBE+D3 single point with band energies, 2 runs (4 atoms, 320 k-points): 1 s (bands at 3 k-points) and 5 s (bands at 129 k-points) on 4 vCPUs (Intel Xeon).", "s-dftd3, D3 dispersion energies at several volumes (4 atoms): 1 s on 4 vCPUs (AMD EPYC).", "Together these used 84 vCPU-seconds."]}}